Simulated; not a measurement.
{"material": "amorphous Sn₇₂Si₂₈ oxide", "family": "amorphous oxide semiconductors", "design": {"base": "Sn", "second": "Si", "second_percent": 28, "third": null, "third_percent": 0, "fourth": null, "fourth_percent": 0}, "nominal_atomic_percent": {"O": 66.67, "Si": 9.33, "Sn": 24.0}, "method": "The learned potential PET-MAD-S 1.6 cooled 6 melts of about 100 atoms (starting temperature 3400 to 4000 K) at 76 to 87 K/ps, with its pressure corrected to DFT's, to 45% of their starting temperature, and then to 300 K in a few ps. r²SCAN+rVV10 then relaxed each glass's atoms and volume at 0 K. Springs kept the hot anions from pairing. So fast a quench leaves more disorder than a real glass has, and the composition may really crystallise or unmix. VASP then calculated the cells in r²SCAN+rVV10 at one k-point, without spin. A cell counts as relaxed if no force is over 0.15 eV/Å. A learned potential proposes how the ions follow a strain or a field, and directions in which it slides are pinned. That can leave one cell's modulus a fifth too high. The moduli are Voigt's averages, an upper bound. Neighbours are counted within 1.32 times the cation's usual distance to its three nearest anions, and their means are over the cations. The mean bond length averages each kind of bond's median. The formation energy is from the elements' crystals and molecules, whose runs had their own cutoff and k-meshes, with no correction. The electrons' responses are plain r²SCAN's. ε∞ is from our DFT code, by perturbation theory on a 3×3×3 mesh, with the cells as VASP had relaxed them. The ions' part of κ is VASP's, with Born charges from a finite field at one k-point. The spectrum is VASP's, of independent electrons on a 3×3×3 mesh, with the empty bands raised by HSE06's shift. Tauc's line is fitted where α is 30,000 to 200,000 per cm, and no gap is given where it ends well below the cells' lowest transitions. The index is at 633 nm, from our DFT code's ε∞, with that spectrum's dispersion.", "check_against_measurements": {"summary": "Against measurements on dense films and bulk glasses of oxides and oxynitrides, this method's mean error, and its root-mean-square error in a change, were: density 1% low and 5% (45 cases); Young's modulus 18% low and 21% (29 cases); index 1% high and 3% (34 cases); dielectric constant κ 3% low and 37% (76 cases); Tauc gap 13% low and 23% (31 cases, and 1 with no value). Over amorphous materials of all sorts, they were 1% high and 2% for 50 bond lengths, and 1% high and 13% for 53 coordination numbers. No formation energy or thermal conductivity was compared. Those cases had ε∞ from VASP's finite field at one k-point, so the index and κ with our DFT code's ε∞ haven't been compared with measurements.", "properties": {"density": {"bar": "met", "least_change_taken_as_resolved": "12%"}, "Young's modulus": {"bar": "missed, with an error in a change of 21% (23% among films), against a bar of 11% and 64% for predicting no change", "least_change_taken_as_resolved": "26%"}, "refractive index": {"bar": "missed, with an error in a change of 4.1% among films, against a bar of 3.5% and 19% for predicting no change", "least_change_taken_as_resolved": "7%"}, "dielectric constant κ": {"bar": "missed, with an error in a change of 37% (45% among films), against a bar of 15% and 90% for predicting no change", "least_change_taken_as_resolved": "57%"}, "mean bond length": {"bar": "missed, with an error in a change of 2.7% among films, against a bar of 2% and 22% for predicting no change", "least_change_taken_as_resolved": "4%"}, "mean coordination number": {"bar": "missed, with an error in a change of 13% (15% among films), against a bar of 10% and 69% for predicting no change", "least_change_taken_as_resolved": "17%"}}}, "density_g_per_cm3": {"mean": 5.171, "standard_error": 0.098, "cells": 6}, "youngs_modulus_gpa": {"mean": 93.752, "standard_error": 3.691, "cells": 6}, "refractive_index": {"mean": 1.895, "standard_error": 0.022, "cells": 4}, "static_dielectric_constant": {"mean": 10.438, "standard_error": 0.435, "cells": 4}, "mean_coordination": {"mean": 5.2, "standard_error": 0.034, "cells": 6}, "mean_bond_length_angstrom": {"mean": 1.966, "standard_error": 0.003, "cells": 6}, "formation_energy_ev_per_atom": {"mean": -2.022, "standard_error": 0.008, "cells": 6}, "reuss_lower_bound_on_youngs_modulus_gpa": 84.837, "neighbours": {"O": {"Si": {"number": 0.565, "median_distance_angstrom": 1.631}, "Sn": {"number": 2.035, "median_distance_angstrom": 2.059}}, "Si": {"O": {"number": 4.036, "median_distance_angstrom": 1.631}}, "Sn": {"O": {"number": 5.653, "median_distance_angstrom": 2.059}}}, "notes_on_the_results": {"remarks": ["HSE06's highest filled and lowest empty levels at Γ, which may be a defect's, lie 2.97, 3.15, 2.97, 2.86 eV apart in the cells. It puts the six levels on each side of the gap 1.16 eV further apart, on average, than r²SCAN does.", "No Tauc gap is given, since the fitted line ends below the cells' lowest transitions.", "The cells' own indices are 1.845, 1.910, 1.947, 1.878, and those cells' mean density is 5.123 g/cm³."]}, "run_times": ["r²SCAN response to a field in our DFT code, 4 runs (99 to 102 atoms): 29 to 35 s each on one H100."]}